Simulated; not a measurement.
{"formula": "SrRhSb", "space_group": "P2_1/c", "property": "surface energy and work function", "of": {"face": "(0 0 1)", "termination": "Rh, with Sr at 0.62 Å beneath it as cut"}, "method": {"name": "r²SCAN+rVV10 on a slab", "program": "dft", "known_error": "In our r²SCAN tests, work functions were 0.2 eV too low on average and up to 0.7 (37 faces of 16 crystals), and five elements' mean surface energies within 21% of measurement; compounds' are untested."}, "notes": ["The surface stress is rough: in our test on one face of a metal, it went from 0.8 to 1.9 N/m with the mesh and the thickness.", "The cut breaks 9.1 Sr–Rh (3.28 to 3.36 Å), 9.1 Sr–Sb (3.50 Å) and 4.6 Rh–Sb (2.53 Å) bonds per nm², for the two new faces together.", "The slab is bare and stoichiometric. A learned potential (PET-OMat) chose its cut and starting positions, from which r²SCAN+rVV10 relaxed it. A reconstruction may have been missed, and no other thickness was tried.", "The values leave out spin–orbit coupling."], "structure": {"cell": {"a": 6.576, "b": 6.659, "c": 8.26, "beta": 121.79}, "sites": [["Sr", "4e", 0.2089, 0.1382, 0.4084], ["Rh", "4e", 0.3748, 0.5975, 0.3194], ["Sb", "4e", 0.2593, 0.6336, 0.569]], "relaxed_in": "r²SCAN+rVV10", "starting_structure": "a calculated one from the Alexandria database", "slab": {"atoms": 24, "thickness_A": 14.0, "surface_cell": {"a": 6.58, "b": 6.66, "gamma": 90.0}}}, "values": {"surface_energy_J_per_m2": 1.21, "work_function_eV": 3.27, "tensile_surface_stress_averaged_over_directions_N_per_m": 0.5, "outer_atoms_move_out_from_slab_middle_A": {"Rh": -0.07}}, "ground_state": {"method": "r²SCAN+rVV10", "program": "dft", "energy_above_hull_meV_per_atom": 4, "magnetic_order": "none"}, "notes_on_the_results": {"notes": ["Another cut of this face gives 1.2 J/m²."]}, "run_times": {"this_property": ["The learned potential PET-OMat, first guess at the structure, which DFT may not use (12 atoms): 10 s on 4 vCPUs (Intel Xeon).", "The learned potential PET-OMat, screening and relaxations of candidate slabs, 3 runs (at most 112 atoms): from 50 s (1 face) to 5.8 min (15 faces) on 16 vCPUs (AMD EPYC), summing to 8.1 min.", "r²SCAN+rVV10 relaxation in a fixed cell, 4 runs (cell with vacuum): from 30 s (24 atoms, 30 k-points, 5 steps) to 3.5 min (48 atoms, 18 k-points, 6 steps) on 16 vCPUs, summing to 7.2 min.", "r²SCAN+rVV10 single point, 6 runs: from 43 s (24 atoms, 81 k-points, cell with vacuum) to 3.4 min (48 atoms, 36 k-points, cell with vacuum) on 16 vCPUs, summing to 8.6 min.", "r²SCAN+rVV10 single point (12 atoms, 756 k-points): 2.4 min on 4 vCPUs (Intel Xeon 6975P-C).", "Together these used 6.5 vCPU-hours.", "These runs were for 4 cuts of its faces together."]}}